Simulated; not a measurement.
{"formula": "Ni4Rh5", "space_group": "I4/mmm", "property": "orbital make-up of the electronic states", "method": {"name": "r²SCAN, with Löwdin's projections of the states", "program": "our DFT code", "known_error": "In our tests on 61 crystals, our DFT code and VASP agreed within 0.05 eV on a centre and 1 point on a share nine times in ten, but another choice of orbitals often changes a share by 10 to 60% of itself, and typically moves a centre by 0.1 eV, or by 0.3 for an early metal's d and 0.7 for a metal's p."}, "notes": ["Our DFT code projects the states on free atoms' orbitals, made orthogonal by Löwdin's method, and our own script averages over energy, so counts and shares are approximate.", "A shell's centre is the mean energy of the middle 80% of its filled states, over all its element's atoms, and its marks are the means around their 10% and 90% points. Its count includes its share of the bonds, so a formally empty shell has one too.", "Energies are from the Fermi level, and states are counted down to −12 eV. A shell may have gaps between its marks, so its centre is a mean and needn't be a level. Weight in a distant band can pull a mark far out, and the centre too.", "Densities of states are of both spins, and are converged to about 5%, except beside narrow peaks and in dips. Those at the Fermi level are averaged over about 0.1 eV, so beside a steep edge they take in its tail.", "The rest of the states lies in shells that aren't named, such as most elements' outer s, or in no orbital, as between the atoms. Most metals' empty p shells aren't projected on, so their neighbours' counts and shares take in part of that weight.", "The remaining notes are on the crystal's structure and ground state.", "r²SCAN can give a metal moments that are too large, or that the real one lacks, and can choose the wrong order."], "caution": "The crystal's structure or ground state is in some doubt; see the notes after the results.", "values": {"filled_shells": {"Ni 3d": {"electrons_per_atom": 8.7, "centre_eV": -2.11, "lower_mark_eV": -4.2, "upper_mark_eV": -0.6}, "Rh 4d": {"electrons_per_atom": 8.2, "centre_eV": -3.01, "lower_mark_eV": -5.3, "upper_mark_eV": -0.6}}, "states_at_the_fermi_level_per_eV_per_atom": 1.0, "mean_states_per_eV_per_atom_in_ranges_from_the_fermi_level": {"−1.5 to 0 eV": 1.7, "−0.3 to 0 eV": 1.45, "0 to 0.3 eV": 0.78, "0 to 1.5 eV": 0.84}, "shares_at_the_fermi_level_percent": {"Rh 4d": 54, "Ni 3d": 40, "the rest": 6}, "states_at_the_fermi_level_per_eV_per_atom_of_its_element": {"Ni 3d": 0.9, "Rh 4d": 0.96}}, "structure": {"cell": {"a": 7.855, "c": 3.674}, "sites": [["Ni", "8h", 0.3329, 0.3329, 0], ["Rh", "2a", 0, 0, 0], ["Rh", "8i", 0.3297, 0, 0]], "relaxed_in": "r²SCAN", "starting_structure": "a calculated one from the Alexandria database"}, "ground_state": {"method": "r²SCAN", "program": "our DFT code", "energy_above_hull_meV_per_atom": 35, "magnetic_order": "ferromagnetic"}, "notes_on_the_results": {"notes": ["Within 1.5 eV of the Fermi level the density of states, per eV and atom and averaged over about 0.1 eV, is highest (2.23) at the lower end of that range. Within 1.5 eV of the Fermi level it is lowest (0.33) at the upper end of that range.", "The remaining notes are on the crystal's structure and ground state.", "The ground state leaves out spin–orbit coupling, which is strong on Rh, and can change or remove the moments, and with them the order and any gap."]}, "run_times": {"this_property": ["Our DFT code, r²SCAN single point with density of states (9 atoms, 11×11×11 k-mesh, 20×20×20 k-mesh for the density of states, spin-polarised): 2.8 min on 16 vCPUs (Intel Xeon)."]}}